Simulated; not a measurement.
{"subject": "A step of wet etching: the B–O bond of [B(OH)₂F–OSiH₃]⁻, attacked in water by water, helped by H₃PO₄, with 3 further water molecules", "context": "The cluster is a free molecule that stands for one site of borosilicate glass, with no lattice to hold it. The etchant is met in hot phosphoric acid. Clusters and etchants are crossed systematically, so this needn't be a workable etch, and one step's rate isn't a film's etch rate.", "cluster_smiles": "O[B-:1](O)(F)[O:2][SiH3]", "etchant_smiles": "[OH2:3].OP(O)(O)=O", "numbered_atoms": "1 is the centre, 2 leaves it, and 3 or an atom like it attacks. Protons on N, O, S and halogens are free to move, so the names are of the starting forms.", "total_charge": -1, "method": {"search": "A learned potential (OrbMol-v2), with a correction for the solvent that we fitted to DFT, searched at random for the complexes, intermediates and saddles, with protons passing directly or by way of the other molecules. It kept only paths on which the named etchant breaks the named bond, though a water may bind the centre too, and which leave the cluster's other bonds whole. So an attack by another of the molecules, on another bond or on a capping group may be faster. Most of that search ran on a quicker network that we taught to copy the potential, which then refined the lowest. All structures are closed shells, so no path by way of radicals, or of the solid's own electrons and holes, was searched.", "structures_and_vibrations": "B3LYP-D4 in PySCF, in a C-PCM continuum of water with SMD's radii (but at least 2 Å for metals), then converged the lowest candidates, followed each saddle downhill to both its ends by relaxations in short steps, and gave the vibrations, by differences of its forces. Its basis is def2-SVP on H to F, and def2-TZVP on heavier atoms without the main groups' f functions, with diffuse functions on N, chalcogens and halogens. Every structure, vibration and energy here is from DFT or beyond. ", "energies": "Final energies are single points by PySCF, in the def2-TZVPD basis with density fitting, in SMD's continuum of water at 25 °C, with SMD18's radii for Br and I and at least 2 Å for each metal. Elements past Kr have def2's scalar-relativistic core potentials, and there is no other relativity, no spin–orbit coupling and no counterpoise correction. The second continuum is C-PCM, with 1.2 times the van der Waals radii (1.32 Å for H, and at least 2.4 Å for metals) and no surface tensions. The values in a vacuum are on the same structures. There most ions with two or more negative charges don't bind their last electrons, which only the basis holds in. CCSD(T) is a composite estimate of its basis limit in a vacuum, with ωB97M-V's solvation energy added: Hartree–Fock in quadruple zeta, MP2's correlation extrapolated from triple and quadruple zeta (both by PySCF), and Psi4's DLPNO-CCSD(T) less its local MP2 in triple zeta, with its normal cut-offs, but for a tight one on pairs and looser ones on triples. The bases are jun-cc-pV(n+d)Z for H, B to F and Al to Cl, cc-pwCVnZ for the d block, and aug-cc-pwCVnZ less its highest diffuse shell for the heavier p block, with core potentials from Cu on. The d block's outer cores and the heavier p block's d shells are correlated, and other cores are frozen. On 14 small reactions of ours, the local approximation was 0.014 eV (0.6% of their mean size) from canonical CCSD(T) on average, and at most 0.04 eV (3%), and bound every complex a little too weakly.", "charges_and_bond_orders": "Charges, Wiberg's bond orders (both in intrinsic atomic orbitals) and frontier levels are ωB97M-V's in SMD. Atoms are numbered by their lines in that point's own structure, and angles are in degrees.", "free_energies": "A free energy adds to each method's energy the zero-point and thermal terms of a rigid rotor and harmonic oscillator, with Grimme's free-rotor entropy for soft modes, at 1 mol/L. Each state is the lowest arrangement that was found for it, with no symmetry number or entropy of conformers, so values are for one bond. Changes of conformer and of hydrogen bonds, the moves of protons away from an intermediate's centre or within the reactants' and products' complexes, and a metal's uptake of water are all taken to be fast.", "barriers_and_rates": "The barrier is the largest rise in free energy along the path, from the separate reactants, their complex, or any intermediate that is reached before that rise's top. B3LYP-D4, with estimated thermal terms, judges which minima off the path are so reached. But where such a minimum seemed deep enough to raise the barrier, and its way in lay within about 30 kJ/mol of that top, ωB97M-V at 25 °C settles it for all methods. Every method's barrier is along the path that is lowest by ωB97M-V, which needn't be its own lowest. Rates are Eyring's, with no tunnelling or recrossing. The continuum is that of pure water at 25 °C at every temperature, which is a rough stand-in for a hot or concentrated bath, and its own entropy is counted in the energy. Bringing molecules together costs a gas's entropy here, so a barrier from the separate reactants probably grows too fast with temperature, by roughly 15 kJ/mol in 100 K, and these rates give no reliable activation energy."}, "known_errors": "These calculations missed their check against measurements, in every method. On 31 measured rates of molecules in water, ωB97M-V's barriers are 13 kJ/mol (17%) off on average, which is over a hundredfold in rate. It orders 49 of 53 clearly different pairs of molecules' rates rightly, but its differences are about as far off as the measured ones are large. Against 19 etch rates of Si, Ge and their compounds, each taken as one site's barrier, it's 27 kJ/mol (30%) off, and orders only 16 of 21 clear pairs rightly, so it doesn't predict selectivities. Its 22 activation energies are 30 kJ/mol (51%) too low on average. No molecule tested an oxidation, fluoride's attack on Si, or any bond of Si or Ge but Si–O, and nothing tested HfO₂, ZrO₂, a low-k film or any III–V compound but AlN. For four reactions of fluoroborates, ωB97M-V's barriers are 16 kJ/mol (17%) off on average. Water's own path also runs in such a bath, so a barrier above water's doesn't mean that this etchant slows the step. In our own tests, three new searches in place of the one, with an earlier and less thorough way of following them up, moved 102 barriers by 4 kJ/mol (6%) on average, 13 of them by over 10, and by at most 26. Converging and vibrating the structures again in a triple-zeta basis on every atom moved 21 smaller cases' barriers by 1.2 kJ/mol (1.4%) on average, and by at most 4. The forces leave out the grid's response. Adding it, on a finer grid, moved 34 structures' free energies by 0.3 kJ/mol on average (0.4% of a typical barrier), and by at most 3.", "separate_reactants": {"about": "The zero of every level is the cluster alone at 1 mol/L, and the etchant together with its waters at 1 mol/L, each in the continuum.", "cluster": {"centre": "B2", "centre's_charge": 0.94, "centre's_neighbours": [{"atoms": "B2–O5", "group": "O(Si), which leaves", "length_ang": 1.477, "bond_order": 0.75, "charge": -0.94, "hydrogen_bonds_accepted": 0}, {"atoms": "B2–O1", "group": "OH", "length_ang": 1.452, "bond_order": 0.81, "charge": -0.83, "hydrogen_bonds_accepted": 0, "angle_from_the_leaving_atom": 112}, {"atoms": "B2–O3", "group": "OH", "length_ang": 1.452, "bond_order": 0.81, "charge": -0.83, "hydrogen_bonds_accepted": 0, "angle_from_the_leaving_atom": 112}, {"atoms": "B2–F4", "group": "F", "length_ang": 1.477, "bond_order": 0.63, "charge": -0.56, "hydrogen_bonds_accepted": 0, "angle_from_the_leaving_atom": 106}], "highest_filled_eV": -10.067, "lowest_empty_eV": 0.826}, "etchant_with_its_waters": {"molecules": "H₃PO₄ + 4 H₂O", "highest_filled_eV": -11.133}}, "mechanism": "dissociative: the bond breaks before the new group binds", "lowest_path_found": [{"point": "the reactants' complex", "molecules": "BSiH₆O₃F + H₂PO₄⁻ + 4 H₂O", "free_energy_at_25_C_kJ_per_mol": {"ωB97M-V": 2.2, "PBE0-D3(BJ)": -6.5, "r²SCAN-D4": -7.3, "LC-ωPBE-D3(BJ)": 1.9, "ωB97M-V in C-PCM": -7.8}, "energy_without_thermal_terms_by_ωB97M-V_kJ_per_mol": -61.2, "centre": "B2", "centre's_charge": 0.95, "centre's_neighbours": [{"atoms": "B2–O5", "group": "O(Si), which leaves", "length_ang": 1.446, "bond_order": 0.79, "charge": -0.89, "hydrogen_bonds_accepted": 1}, {"atoms": "B2–O1", "group": "OH₂", "length_ang": 1.525, "bond_order": 0.64, "charge": -0.62, "hydrogen_bonds_accepted": 0, "angle_from_the_leaving_atom": 110}, {"atoms": "B2–O3", "group": "OH", "length_ang": 1.445, "bond_order": 0.81, "charge": -0.76, "hydrogen_bonds_accepted": 1, "angle_from_the_leaving_atom": 110}, {"atoms": "B2–F4", "group": "F", "length_ang": 1.423, "bond_order": 0.72, "charge": -0.51, "hydrogen_bonds_accepted": 0, "angle_from_the_leaving_atom": 111}]}, {"point": "saddle 1", "what": "Between the two ends of its descents, B2–O5 breaks.", "unstable_mode_per_cm": "224i", "that_mode_mostly_changes": ["B2–O5"], "free_energy_at_25_C_kJ_per_mol": {"ωB97M-V": 25.1, "PBE0-D3(BJ)": 19.9, "r²SCAN-D4": 15.9, "LC-ωPBE-D3(BJ)": 32.0, "ωB97M-V in C-PCM": 15.9}, "energy_without_thermal_terms_by_ωB97M-V_kJ_per_mol": -39.0, "centre": "B2", "centre's_charge": 0.98, "centre's_neighbours": [{"atoms": "B2–O5", "group": "OH(Si), which leaves", "length_ang": 1.969, "bond_order": 0.28, "charge": -0.83, "hydrogen_bonds_accepted": 0}, {"atoms": "B2–O1", "group": "OH", "length_ang": 1.394, "bond_order": 0.91, "charge": -0.75, "hydrogen_bonds_accepted": 1, "angle_from_the_leaving_atom": 101}, {"atoms": "B2–O3", "group": "OH", "length_ang": 1.373, "bond_order": 0.99, "charge": -0.79, "hydrogen_bonds_accepted": 0, "angle_from_the_leaving_atom": 103}, {"atoms": "B2–F4", "group": "F", "length_ang": 1.386, "bond_order": 0.77, "charge": -0.48, "hydrogen_bonds_accepted": 0, "angle_from_the_leaving_atom": 95}]}, {"point": "intermediate 1", "what": "an intermediate with the bond broken and nothing in its place", "molecules": "H₂PO₄⁻ + BH₂O₂F + SiH₄O + 4 H₂O", "free_energy_at_25_C_kJ_per_mol": {"ωB97M-V": -0.8, "PBE0-D3(BJ)": -11.4, "r²SCAN-D4": -10.4, "LC-ωPBE-D3(BJ)": 1.1, "ωB97M-V in C-PCM": -12.0}, "energy_without_thermal_terms_by_ωB97M-V_kJ_per_mol": -53.8, "centre": "B2", "centre's_charge": 1.06, "centre's_neighbours": [{"atoms": "B2–O5", "group": "OH(Si), which leaves", "length_ang": 4.581, "bond_order": 0, "charge": -0.94, "hydrogen_bonds_accepted": 0}, {"atoms": "B2–O1", "group": "OH", "length_ang": 1.353, "bond_order": 1.04, "charge": -0.78, "hydrogen_bonds_accepted": 0, "angle_from_the_leaving_atom": 48}, {"atoms": "B2–O3", "group": "OH", "length_ang": 1.352, "bond_order": 1.05, "charge": -0.78, "hydrogen_bonds_accepted": 0, "angle_from_the_leaving_atom": 93}, {"atoms": "B2–F4", "group": "F", "length_ang": 1.365, "bond_order": 0.8, "charge": -0.47, "hydrogen_bonds_accepted": 0, "angle_from_the_leaving_atom": 134}], "imaginary_modes_counted_as_real_per_cm": ["18i"]}, {"point": "saddle 2", "what": "Between the two ends of its descents, B2–O7 forms.", "unstable_mode_per_cm": "159i", "that_mode_mostly_changes": ["B2–O7"], "free_energy_at_25_C_kJ_per_mol": {"ωB97M-V": 25.1, "PBE0-D3(BJ)": 21.5, "r²SCAN-D4": 16.3, "LC-ωPBE-D3(BJ)": 34.1, "ωB97M-V in C-PCM": 15.1}, "energy_without_thermal_terms_by_ωB97M-V_kJ_per_mol": -39.2, "centre": "B2", "centre's_charge": 1.0, "centre's_neighbours": [{"atoms": "B2–O5", "group": "OH(Si), which leaves", "length_ang": 3.533, "bond_order": 0, "charge": -0.89, "hydrogen_bonds_accepted": 2}, {"atoms": "B2–O1", "group": "OH", "length_ang": 1.372, "bond_order": 0.99, "charge": -0.78, "hydrogen_bonds_accepted": 0, "angle_from_the_leaving_atom": 46}, {"atoms": "B2–O3", "group": "OH", "length_ang": 1.383, "bond_order": 0.94, "charge": -0.76, "hydrogen_bonds_accepted": 1, "angle_from_the_leaving_atom": 82}, {"atoms": "B2–F4", "group": "F", "length_ang": 1.373, "bond_order": 0.79, "charge": -0.48, "hydrogen_bonds_accepted": 0, "angle_from_the_leaving_atom": 160}, {"atoms": "B2–O7", "group": "OH₂", "length_ang": 2.118, "bond_order": 0.23, "charge": -0.74, "hydrogen_bonds_accepted": 0, "angle_from_the_leaving_atom": 93}]}, {"point": "the products' complex", "molecules": "BH₄O₃F + H₂PO₄⁻ + SiH₄O + 3 H₂O", "free_energy_at_25_C_kJ_per_mol": {"ωB97M-V": 9.2, "PBE0-D3(BJ)": -0.3, "r²SCAN-D4": -2.8, "LC-ωPBE-D3(BJ)": 9.4, "ωB97M-V in C-PCM": 5.4}, "energy_without_thermal_terms_by_ωB97M-V_kJ_per_mol": -60.2, "centre": "B2", "centre's_charge": 0.97, "centre's_neighbours": [{"atoms": "B2–O5", "group": "OH(Si), which leaves", "length_ang": 4.657, "bond_order": 0, "charge": -0.89, "hydrogen_bonds_accepted": 2}, {"atoms": "B2–O1", "group": "OH", "length_ang": 1.427, "bond_order": 0.86, "charge": -0.82, "hydrogen_bonds_accepted": 0}, {"atoms": "B2–O3", "group": "OH", "length_ang": 1.444, "bond_order": 0.82, "charge": -0.77, "hydrogen_bonds_accepted": 1}, {"atoms": "B2–F4", "group": "F", "length_ang": 1.422, "bond_order": 0.71, "charge": -0.52, "hydrogen_bonds_accepted": 0}, {"atoms": "B2–O7", "group": "OH₂", "length_ang": 1.568, "bond_order": 0.57, "charge": -0.64, "hydrogen_bonds_accepted": 0}]}], "barrier": {"at_25_C_kJ_per_mol": {"ωB97M-V": 25.9, "PBE0-D3(BJ)": 32.9, "r²SCAN-D4": 26.7, "LC-ωPBE-D3(BJ)": 34.1, "ωB97M-V in C-PCM": 27.1}, "range_over_the_methods_kJ_per_mol": 8.2, "that_range_as_percent_of_ωB97M-V's_barrier": 32, "by_ωB97M-V_it_runs": "from intermediate 1 to saddle 2", "its_parts_by_ωB97M-V_kJ_per_mol": {"energy_in_a_vacuum": -6.2, "the_continuum": 20.8, "zero_point_energy": 3.3, "thermal_enthalpy": -4.2, "minus_T_times_entropy": 12.2}, "the_same_rise_by_the_structures'_B3LYP-D4_kJ_per_mol": 31.5}, "rates": [{"celsius": 25, "barrier_by_ωB97M-V_kJ_per_mol": 25.9, "log10_of_the_rate_per_second_with_1_mol_per_L_of_etchant": {"ωB97M-V": 8.3, "PBE0-D3(BJ)": 7.0, "r²SCAN-D4": 8.1, "LC-ωPBE-D3(BJ)": 6.8, "ωB97M-V in C-PCM": 8.0}}, {"celsius": 80, "barrier_by_ωB97M-V_kJ_per_mol": 36.0, "log10_of_the_rate_per_second_with_1_mol_per_L_of_etchant": {"ωB97M-V": 7.5, "PBE0-D3(BJ)": 7.8, "r²SCAN-D4": 8.7, "LC-ωPBE-D3(BJ)": 6.2, "ωB97M-V in C-PCM": 8.6}}, {"celsius": 160, "barrier_by_ωB97M-V_kJ_per_mol": 51.8, "log10_of_the_rate_per_second_with_1_mol_per_L_of_etchant": {"ωB97M-V": 6.7, "PBE0-D3(BJ)": 7.2, "r²SCAN-D4": 7.8, "LC-ωPBE-D3(BJ)": 5.6, "ωB97M-V in C-PCM": 7.8}}], "net_reaction": {"about": "That bond's reaction with the neutral reagent, between separate molecules in the continuum with no explicit water, each at 1 mol/L but for water, which is pure. Against eight measured equilibria, ωB97M-V's net reactions are 28 kJ/mol (109%) too favourable for the four in which HF replaces a borate's OH, and 6 (47%) off on average for the rest.", "smiles": "O + O[B-](O)(F)O[SiH3] >> O[B-](O)(O)F + O[SiH3]", "free_energy_at_25_C_kJ_per_mol": {"ωB97M-V": 6.8, "PBE0-D3(BJ)": 5.8, "r²SCAN-D4": 7.7, "LC-ωPBE-D3(BJ)": 6.5, "CCSD(T)": 7.3, "ωB97M-V in C-PCM": 9.4}, "energy_without_thermal_terms_by_ωB97M-V_kJ_per_mol": 20.6}, "starts_in_the_search": 10467, "series": ["B⁻–OSiH₃, with OH or F on the centre, in which what changes is the number of F groups on the centre", "[B(OH)₂F–OSiH₃]⁻ with each etchant"], "structures_ang": {"the separate cluster": ["O 1.169 1.120 1.586", "B -0.003 0.745 0.815", "O -0.904 1.884 0.831", "F -0.665 -0.413 1.450", "O 0.344 0.319 -0.556", "Si 0.036 -1.110 -1.281", "H 1.854 0.443 1.510", "H -1.678 1.711 0.278", "H 0.567 -1.031 -2.667", "H 0.700 -2.256 -0.601", "H -1.420 -1.412 -1.364"], "the reactants' complex": ["O -0.473 1.167 0.271", "B -0.956 0.827 1.677", "O -2.275 0.245 1.575", "F -0.974 2.057 2.394", "O -0.041 -0.109 2.291", "Si 0.238 -0.327 3.901", "O 2.157 1.770 -2.913", "O -2.331 -1.964 0.124", "P -1.595 -1.846 -1.290", "O -0.208 -2.614 -1.116", "O -1.315 -0.365 -1.536", "O -2.384 -2.570 -2.328", "O -0.071 0.483 -3.772", "O 2.077 1.192 -0.300", "O 1.516 -1.444 0.469", "H 0.525 1.247 0.142", "H -2.931 0.867 1.228", "H 1.054 0.779 4.461", "H 0.984 -1.599 4.039", "H -1.037 -0.410 4.657", "H 1.352 1.307 -3.268", "H 2.907 1.359 -3.370", "H -2.307 -1.129 0.685", "H 0.463 -2.148 -0.519", "H -0.823 0.520 -0.467", "H -0.557 0.160 -2.968", "H -0.696 1.063 -4.231", "H 2.700 1.750 0.189", "H 2.171 1.435 -1.263", "H 1.893 -0.633 0.066", "H 0.936 -1.069 1.172"], "saddle 1": ["O -2.273 0.368 0.444", "B -1.770 0.263 1.739", "O -1.107 1.321 2.311", "F -2.504 -0.509 2.627", "O -0.345 -1.071 1.483", "Si -0.394 -2.626 2.075", "O 0.442 2.750 0.540", "O 1.144 0.296 -3.044", "P 0.186 -0.244 -1.907", "O -0.672 1.062 -1.529", "O 0.989 -0.657 -0.682", "O -0.701 -1.305 -2.489", "O 2.706 1.138 0.332", "O -2.880 -1.860 -0.945", "O 3.009 1.967 -2.246", "H -2.604 -0.487 0.060", "H -0.589 1.866 1.669", "H 0.829 -3.332 1.624", "H -1.590 -3.346 1.572", "H -0.436 -2.562 3.552", "H 1.311 2.304 0.639", "H 0.099 2.372 -0.293", "H 1.851 0.956 -2.747", "H -1.317 0.868 -0.782", "H 0.182 -0.903 0.629", "H 2.128 0.389 0.023", "H 3.369 0.755 0.926", "H -2.725 -2.688 -0.465", "H -2.086 -1.744 -1.529", "H 3.035 1.767 -1.278", "H 2.713 2.889 -2.308"], "intermediate 1": ["O -0.531 -0.907 3.288", "B -1.736 -1.518 3.223", "O -2.527 -1.703 2.143", "F -2.215 -2.009 4.402", "O 2.132 -2.099 0.837", "Si 3.209 -2.162 -0.411", "O 2.432 1.411 -1.781", "O -1.706 -0.679 -0.156", "P -0.492 0.216 -0.166", "O 0.470 0.003 0.991", "O -0.890 1.751 -0.116", "O 0.241 -0.015 -1.552", "O -3.793 -0.060 -1.766", "O 2.713 1.563 0.928", "O -2.703 2.428 -1.889", "H -0.179 -0.558 2.423", "H -2.189 -1.318 1.285", "H 4.015 -3.388 -0.201", "H 2.528 -2.245 -1.729", "H 4.108 -0.980 -0.423", "H 2.251 2.285 -2.160", "H 2.619 1.575 -0.821", "H 1.076 0.542 -1.682", "H 1.508 -1.327 0.887", "H -1.561 2.038 -0.816", "H -4.603 -0.090 -1.235", "H -3.068 -0.351 -1.154", "H 1.887 1.034 1.052", "H 2.520 2.429 1.317", "H -2.330 2.570 -2.773", "H -3.189 1.564 -1.943"], "saddle 2": ["O -0.293 2.000 -1.215", "B 0.985 1.975 -0.717", "O 1.876 0.929 -0.871", "F 1.574 3.208 -0.583", "O -1.357 -0.514 -1.613", "Si -2.075 -1.093 -2.989", "O 0.592 1.739 1.350", "O 2.413 -2.101 1.265", "P 0.892 -1.915 0.842", "O 0.198 -0.969 1.787", "O 0.311 -3.401 0.988", "O 0.795 -1.580 -0.629", "O -2.095 2.410 1.706", "O -2.353 -0.229 1.022", "O 3.669 0.213 1.091", "H -0.686 1.115 -1.388", "H -2.397 2.962 0.968", "H -3.212 -0.191 -3.283", "H -2.570 -2.478 -2.783", "H -1.122 -1.090 -4.127", "H -0.547 -0.991 -1.241", "H 0.496 0.771 1.522", "H 2.933 -1.236 1.256", "H -0.312 2.097 1.507", "H 0.197 -3.697 1.907", "H 1.456 0.037 -0.918", "H -2.292 1.478 1.426", "H -2.210 -0.285 0.055", "H -1.484 -0.528 1.380", "H 3.535 0.755 1.884", "H 3.081 0.613 0.405"], "the products' complex": ["O -1.937 -0.565 -2.287", "B -2.489 -0.102 -1.056", "O -2.087 1.245 -0.728", "F -3.903 -0.253 -1.097", "O 1.065 1.458 1.518", "Si 0.157 2.219 2.676", "O -2.052 -1.019 0.138", "O 1.034 -0.596 -1.794", "P 1.265 -1.516 -0.508", "O 2.816 -1.441 -0.173", "O 0.933 -2.928 -0.877", "O 0.472 -0.914 0.649", "O 3.624 0.919 0.698", "O -1.693 -3.533 -0.498", "O 0.510 1.898 -1.229", "H -0.966 -0.585 -2.268", "H 3.863 1.506 -0.036", "H 0.749 3.562 2.866", "H 0.186 1.469 3.957", "H -1.254 2.348 2.230", "H 0.810 0.524 1.226", "H -1.073 -0.884 0.395", "H 0.911 0.391 -1.589", "H -2.077 -2.000 -0.114", "H -0.728 -3.389 -0.689", "H -2.371 1.521 0.156", "H 2.776 1.277 1.050", "H 3.143 -0.538 0.134", "H -2.086 -3.787 -1.347", "H -0.457 1.736 -1.083", "H 0.858 1.975 -0.318"]}, "run_times": ["search by a learned potential (OrbMol-v2) plus a model of solvation (31 atoms): 691 s on 32 vCPUs (AMD EPYC).", "convergence of saddles, with the descents to their ends, by B3LYP-D4 in C-PCM water, in PySCF, 2 runs (31 atoms): 1,013 to 1,150 s each on 16 vCPUs (AMD EPYC, Intel Xeon).", "relaxation of the lowest candidates by B3LYP-D4 in C-PCM water, in PySCF, 3 runs (31 atoms): 433 to 1,126 s each on 16 vCPUs (AMD EPYC, Intel Xeon).", "vibrations by B3LYP-D4 in C-PCM water, in PySCF, 5 runs (31 atoms): 729 to 1,240 s each on 32 vCPUs (AMD EPYC).", "search by a learned potential (OrbMol-v2) plus a model of solvation, 2 runs (11 to 20 atoms): 103 to 636 s each on 16 vCPUs (AMD EPYC, Intel Xeon).", "relaxation of the lowest candidates by B3LYP-D4 in C-PCM water, in PySCF, 4 runs (3 to 11 atoms): 17 to 311 s each on 4 vCPUs (AMD EPYC).", "vibrations by B3LYP-D4 in C-PCM water, in PySCF, 4 runs (3 to 11 atoms): 7 to 147 s each on 4 vCPUs (AMD EPYC).", "relaxation of the lowest candidates by B3LYP-D4 in C-PCM water, in PySCF (20 atoms): 182 s on 8 vCPUs (AMD EPYC).", "vibrations by B3LYP-D4 in C-PCM water, in PySCF (20 atoms): 343 s on 16 vCPUs (AMD EPYC).", "search by a learned potential (OrbMol-v2) plus a model of solvation, 3 runs (3 to 8 atoms): 10 to 34 s each on 4 vCPUs (AMD EPYC).", "def2-TZVPD single points in PySCF, in four functionals in SMD water, and in ωB97M-V also in C-PCM and a vacuum, 5 runs (31 atoms): 862 to 913 s each on 8 vCPUs (AMD EPYC).", "def2-TZVPD single points in PySCF, in four functionals in SMD water, and in ωB97M-V also in C-PCM and a vacuum, 5 runs (3 to 20 atoms): 18 to 464 s each on 4 vCPUs (AMD EPYC, Intel Xeon)."]}